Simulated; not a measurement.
{"material": "bilayer LaBr₂", "family": "bilayers of layered halides, oxides and other crystals", "design": {"layer": "LaBr2"}, "joint": "bilayer LaBr₂", "method": "Two layers in vacuum, at 0 K, with their atoms and lattice relaxed in r²SCAN+rVV10 (PAW, 500 eV, and 700 eV for the lattice). They are also pressed up to 1.2 Å closer and relaxed again, and the lower minimum is kept. Stiffnesses are those between the layers' centres of mass, with each plane of atoms free to move as a whole, and that for shear is the mean of two directions. The parted layers keep the joint's lattice. Where a crystal has two unlike gaps that alternate, only one is calculated. Band gaps are found on a k-mesh, where any spin–orbit shift is r²SCAN's, and any shift to HSE06 is interpolated from a mesh that may be coarser. Energies and forces have no spin–orbit coupling or dipole correction. No other stacking, magnetic order or charge-density wave is sought.", "check_against_measurements": {"summary": "The gap was compared with those of 43 bulk crystals (Crystallography Open Database), 36 of them with halogens outermost. On the 40 that gave a value it was 0.02 Å too wide on average, and 0.11 Å off in a change between two of them, against 1.0 Å for predicting none. Only three had gaps under 2 Å, which came out about 0.16 Å too narrow, and without them the error is 0.09 Å against 0.46. All but one had at most 8 atoms in a layer's cell, as only half of the list does. The comparison leaves out hydroxides, which are unchecked, and five layers with pnictogens outermost that had been compared earlier, one of which was 1.1 Å wider than its bulk crystal. The stiffnesses were compared with 13 crystals' each, nearly all from a bulk crystal's elastic constants or vibrations, which needn't be a bilayer's. A change in the shear stiffness was off by a factor of 2.3, against 2.7 for predicting none, and one in the normal stiffness by a factor of 2.6, which is no better than predicting none. Without that same pnictogen the factors are 1.5 and 1.9. The work of separation is unchecked.", "properties": {"gap between the layers": {"bar": "met", "least_change_taken_as_resolved": "0.35 Å"}}, "failed": {"normal stiffness": "an error in a change of 0.96 in the logarithm, against a bar of 0.25 and 0.88 for predicting no change"}}, "caution": "Some of these results are doubtful; see the notes after them.", "start": "The layers began as they lie in a measured crystal, of space group 194 (the Crystallography Open Database's entry 1540321; Krämer et al., Zeitschrift für anorganische und allgemeine Chemie 575, 61, 1989). Their gap began at 3.04 Å. Once relaxed, they were pressed 1.2 Å closer and relaxed again, which led to the same energy, within 0.002 J/m².", "spins": "The spins began parallel. In one layer as it began, they lower the cell's energy by 0.31 eV. The cell's moment is 2.00 μB.", "k_mesh": [15, 15], "values": {"normal_stiffness_GPa_per_nm": 37.8, "breathing_mode_per_cm": 24.9, "breathing_mode_share_of_rigid_motion": 1.0, "shear_stiffness_GPa_per_nm": 10.6, "shear_modes_per_cm": [13.2, 13.2], "gap_between_outermost_nuclei_angstrom": 3.09, "nearest_atoms": "Br–Br", "nearest_distance_angstrom": 3.89, "work_of_separation_J_per_m2": 0.193, "rigid_pull_angstrom_and_J_per_m2": [[-0.3515, 0.0361], [-0.1715, 0.0071], [0.0085, 0.0], [0.1885, 0.0059], [0.3685, 0.0189], [0.5485, 0.035], [0.7285, 0.0518], [0.9085, 0.068], [1.0885, 0.0829]], "one_layer_as_it_lies_in_the_joint": {"method": "HSE06 without spin–orbit coupling", "band_gap_eV": 1.19}, "bilayer": {"method": "HSE06 without spin–orbit coupling", "band_gap_eV": 1.1}}, "structure_before_relaxing": {"lattice_angstrom": [[4.099, 0.0, 0.0], [-2.0495, 3.5498, 0.0], [0.0, 0.0, 25.92]], "symbols": ["La", "Br", "Br", "La", "Br", "Br"], "positions_angstrom": [[0.0, 0.0, 9.485], [0.0, 2.367, 7.529], [0.0, 2.367, 11.441], [0.0, 0.0, 16.435], [2.05, 1.183, 18.391], [2.05, 1.183, 14.479]], "layer": [0, 0, 0, 1, 1, 1]}, "structure": {"lattice_angstrom": [[4.093, 0.0, 0.0], [-2.0465, 3.5447, 0.0], [0.0, 0.0, 25.92]], "symbols": ["La", "Br", "Br", "La", "Br", "Br"], "positions_angstrom": [[0.0, 0.0, 9.481], [0.0, 2.363, 7.549], [0.0, 2.363, 11.411], [0.0, 0.0, 16.431], [2.047, 1.182, 18.363], [2.047, 1.182, 14.501]], "layer": [0, 0, 0, 1, 1, 1]}, "notes_on_the_results": {"warnings": ["These spins may be false, since r²SCAN can give spins, and with them a band gap, to a metal that has neither."]}, "run_times": ["r²SCAN+rVV10 single points (3 atoms): 9 s on 4 vCPUs (AMD EPYC).", "r²SCAN+rVV10 single points (3 atoms): 8 s on 16 vCPUs (AMD EPYC).", "r²SCAN+rVV10 relaxation of the lattice in the DFT code, 2 runs (6 atoms): 25 to 86 s each on 16 vCPUs (AMD EPYC, Intel Xeon).", "r²SCAN+rVV10 relaxation, 3 runs (3 to 6 atoms): 8 to 48 s each on 16 vCPUs (AMD EPYC, Intel Xeon).", "r²SCAN+rVV10 single points, 13 runs (6 atoms): 12 to 121 s each on 16 vCPUs (AMD EPYC, Intel Xeon).", "r²SCAN+rVV10 band edges, 4 runs (3 to 6 atoms): 8 to 16 s each on 16 vCPUs (AMD EPYC, Intel Xeon).", "HSE06 band edges, 2 runs (3 to 6 atoms): 96 to 308 s each on 16 vCPUs (AMD EPYC, Intel Xeon)."]}